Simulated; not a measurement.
{"formula": "PtAlGe", "space_group": "F-43m", "property": "orbital make-up of the electronic states", "method": {"name": "r²SCAN, with Löwdin's projections of the states", "program": "our DFT code", "known_error": "In our tests on 61 crystals, our DFT code and VASP agreed within 0.05 eV on a centre and 1 point on a share nine times in ten, but another choice of orbitals often changes a share by 10 to 60% of itself, and typically moves a centre by 0.1 eV, or by 0.3 for an early metal's d and 0.7 for a metal's p."}, "notes": ["Our DFT code projects the states on free atoms' orbitals, made orthogonal by Löwdin's method, and our own script averages over energy, so counts and shares are approximate.", "A shell's centre is the mean energy of the middle 80% of its filled states, over all its element's atoms, and its marks are the means around their 10% and 90% points. Its count includes its share of the bonds, so a formally empty shell has one too.", "Energies are from the Fermi level, and states are counted down to −12 eV, or −17 for Al 3p, Ge 4s and Ge 4p. A shell may have gaps between its marks, so its centre is a mean and needn't be a level. Weight in a distant band can pull a mark far out, and the centre too.", "Densities of states are of both spins, and are converged to about 5%, except beside narrow peaks and in dips. Those at the Fermi level are averaged over about 0.1 eV, so beside a steep edge they take in its tail.", "The rest of the states lies in shells that aren't named, such as most elements' outer s, or in no orbital, as between the atoms. Most metals' empty p shells aren't projected on, so their neighbours' counts and shares take in part of that weight.", "These states are calculated without spin–orbit coupling, which would split Pt 5d."], "structure": {"cell": {"a": 5.926}, "sites": [["Pt", "4a", 0, 0, 0], ["Al", "4c", 0.25, 0.25, 0.25], ["Ge", "4d", 0.75, 0.75, 0.75]], "relaxed_in": "r²SCAN", "starting_structure": "a calculated one from the Alexandria database"}, "values": {"filled_shells": {"Pt 5d": {"electrons_per_atom": 9.0, "centre_eV": -4.33, "lower_mark_eV": -6.2, "upper_mark_eV": -2.4}, "Al 3p": {"electrons_per_atom": 1.9, "centre_eV": -4.49, "lower_mark_eV": -10.3, "upper_mark_eV": -0.7}, "Ge 4s": {"electrons_per_atom": 1.4, "centre_eV": -8.83, "lower_mark_eV": -11.1, "upper_mark_eV": -1.8}, "Ge 4p": {"electrons_per_atom": 2.7, "centre_eV": -3.95, "lower_mark_eV": -7.1, "upper_mark_eV": -0.6}}, "states_at_the_fermi_level_per_eV_per_atom": 0.34, "mean_states_per_eV_per_atom_in_ranges_from_the_fermi_level": {"−1.5 to 0 eV": 0.43, "−0.3 to 0 eV": 0.41, "0 to 0.3 eV": 0.29, "0 to 1.5 eV": 0.18}, "shares_at_the_fermi_level_percent": {"Ge 4p": 43, "Al 3p": 24, "Pt 5d": 16, "Ge 4s": 5, "the rest": 11}, "states_at_the_fermi_level_per_eV_per_atom_of_its_element": {"Pt 5d": 0.16, "Al 3p": 0.25, "Ge 4s": 0.053, "Ge 4p": 0.45}}, "ground_state": {"method": "r²SCAN", "program": "our DFT code", "energy_above_hull_meV_per_atom": 55, "magnetic_order": "none"}, "notes_on_the_results": {"notes": ["Within 1.5 eV of the Fermi level the density of states, per eV and atom and averaged over about 0.1 eV, is highest (0.48) at −1.35 eV. Within 1.5 eV of the Fermi level it is lowest (0.096) at +1.45 eV."]}, "run_times": {"this_property": ["Our DFT code, r²SCAN single point with density of states (3 atoms, 10×10×10 k-mesh, 19×19×19 k-mesh for the density of states): 9 s on 4 vCPUs (AMD EPYC)."]}}